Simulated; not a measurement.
{"formula": "EuSiN2", "space_group": "I-42d", "property": "band gap", "method": {"name": "HSE06, without phonons or spin–orbit coupling", "program": "our DFT code", "known_error": "In our tests on three rock-salt chalcogenides of divalent europium, HSE06's gap was 1 to 1.5 eV narrower than the measured one, and we have no test on its other compounds."}, "notes": ["The least direct gap is taken within one spin.", "With divalent europium this gap depends on the code: VASP's is usually about 0.3 eV narrower than our DFT code's.", "HSE06's band edges were sought on its k-mesh, at points where the ground state's bands lie at or near their edges, and where its own levels pointed to a narrower gap. So a place that symmetry doesn't fix is usually taken from those bands, and is only rough.", "HSE06 with spin–orbit coupling isn't set up here for magnets.", "Coordinates of k are in the reciprocal axes of the conventional cell.", "The remaining notes are on the crystal's structure and ground state.", "r²SCAN can make the volume of a compound of divalent Eu 5% too small.", "r²SCAN puts europium's filled 4f states too high, so the real gap may be much wider than r²SCAN's.", "r²SCAN can choose the wrong magnetic order, or give one to a crystal that really has none."], "values": {"band_gap_eV": 2.59, "gap_type": "indirect", "valence_top_at": "zone-boundary point k = (0, 0, 1)", "conduction_bottom_at": "near k = (0.35, 0.35, 0.44)", "least_direct_gap_eV": 2.75, "least_direct_gap_at": "near k = (0.35, 0.35, 0.44)", "band_gap_with_spin_orbit_eV": null}, "structure": {"cell": {"a": 5.39, "c": 7.096}, "sites": [["Eu", "4a", 0, 0, 0], ["Si", "4b", 0, 0, 0.5], ["N", "8d", 0.3735, 0.25, 0.125]], "relaxed_in": "r²SCAN", "starting_structure": "a calculated one from the Open Quantum Materials Database"}, "ground_state": {"method": "r²SCAN", "program": "our DFT code", "energy_above_hull_meV_per_atom": 41, "band_gap_eV": 0.81, "magnetic_order": "ferromagnetic"}, "notes_on_the_results": {"notes": ["Both edges belong to the majority spin.", "The remaining notes are on the crystal's structure and ground state.", "Another structure of this formula, one built by analogy with a form of SrSiN₂, in space group P2_1/c, lies 34 meV per atom below the crystal."]}, "run_times": {"this_property": ["Our DFT code, HSE06 single point with band energies (8 atoms, 75 k-points, bands at 11 k-points, spin-polarised): 39 s on 16 vCPUs (Intel Xeon)."]}}